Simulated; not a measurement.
{"formula": "MgGeO3", "space_group": "Cmcm", "property": "point defect", "of": {"defect": "O vacancy", "site": ["O", "8f", 0, 0.3691, 0.5599]}, "method": {"name": "HSE06 supercell at one k-point, with the atoms held where r²SCAN left them after a search in PBEsol, and corrected for its size", "program": "VASP 6.6.1, with our DFT code for the band gap and the permittivities, and pydefect 0.10.1 for the correction", "known_error": "Seven anion vacancies' levels were 0.5 eV from measured ones on average."}, "notes": ["Charges from +2 to −2 were calculated, in a supercell of 120 atoms whose images lie 10.9 Å apart. There, at one mean-value k-point, away from Γ, VASP relaxed twelve defect structures with PBEsol, and then, with r²SCAN, the best at each charge that the defect held. A relaxation stops, often at its first step in the second functional, once it is predicted to gain under 4 meV more in the first or 8 meV in the second, and that gain is counted. One that runs out of steps may have up to 50 meV left. The size correction (after Kumagai and Oba) uses a static permittivity of 11 to 36 by axis. Of two sites it is on the one that is lowest at a charge of +2, by 0.03 eV in PBEsol. Its other charges were started only there, and on another site its levels may differ.", "The remaining notes are on the crystal's structure and ground state.", "The gap in r²SCAN is typically 20 to 30% too narrow, by our tests."], "caution": "Some of these results are doubtful; see the notes after them.", "structure": {"cell": {"a": 2.809, "b": 9.342, "c": 6.931}, "sites": [["Mg", "4c", 0, 0.26, 0.25], ["Ge", "4a", 0, 0, 0], ["O", "4c", 0, 0.9169, 0.25], ["O", "8f", 0, 0.3691, 0.5599]], "relaxed_in": "r²SCAN", "starting_structure": "a calculated one from the Materials Project"}, "values": {"host_band_gap_eV": 4.73, "stable_charges": [2, 0, -2], "further_charges_may_be_stable": true, "transition_levels": [{"charges": "+2/0", "above_valence_band_eV": 3.02, "below_conduction_band_eV": 1.71}, {"charges": "0/-2", "above_valence_band_eV": 4.46, "below_conduction_band_eV": 0.27}]}, "ground_state": {"method": "r²SCAN", "program": "our DFT code", "energy_above_hull_meV_per_atom": 140, "magnetic_order": "none"}, "notes_on_the_results": {"notes": ["VASP then ran HSE06 on five of the defect's structures and on the perfect cell, with the atoms held. Those are the states that were stable in r²SCAN or might become so, and the hybrid hasn't tested any other charge. The valence-band top is the perfect cell's highest level, moved by r²SCAN's step from its k-point to the true top, and the gap of 4.7 eV is HSE06's by our DFT code.", "As the Fermi level rises through the gap, the defect's charge goes from +2 to 0, then −2. (+2/0) lies 3.02 eV above the valence-band top and 1.71 eV below the conduction-band bottom. It takes more than one electron at once (negative U), and there the charge +1 lies 0.19 eV higher. (0/−2) lies 4.46 eV above the valence-band top and 0.27 eV below the conduction-band bottom. It takes more than one electron at once, but there the charge −1 lies 0.07 eV higher, so near that a negative U isn't shown.", "Counting from the valence-band top, the study from r²SCAN's energies, in the same gap, has (+2/0) at 2.99 eV; (0/−2) at 4.54 eV.", "At a charge of +2, its 2 nearest Ge (at first 1.91 Å away) move about 0.25 Å outwards, and its 2 nearest Mg (at first 2.27 Å away) move about 0.2 Å outwards. At a charge of 0, its 2 nearest Ge (at first 1.91 Å away) move about 0.1 Å inwards, and its 2 nearest Mg (at first 2.27 Å away) move about 0.15 Å outwards. At a charge of −2, its 2 nearest Ge (at first 1.91 Å away) move about 0.2 Å inwards, and its 2 nearest Mg (at first 2.27 Å away) move about 0.05 Å outwards.", "That near the conduction-band bottom, and at so high a charge, (0/−2) may not lie in the gap at all, given the error of the correction for the cell's size.", "HSE06 often makes so wide a gap too narrow, by a few tenths of an eV or, in the widest, by over 2 eV, so levels may lie further from one edge or both than is given, and one just inside the true gap may be missed.", "The remaining notes are on the crystal's structure and ground state.", "The crystal lies 140 meV per atom above another structure of this formula, a measured one (COD 9000963) in space group C2/c."]}, "run_times": {"this_property": ["Our DFT code, r²SCAN single point (10 atoms, 120 k-points): 8 s on 4 vCPUs (AMD EPYC).", "Our DFT code, HSE06 single point with band energies (10 atoms, 81 k-points, bands at 4 k-points): 24 s on 16 vCPUs (AMD EPYC).", "Our DFT code, r²SCAN single point with band energies (10 atoms, 300 k-points, bands at 4 k-points): 18 s on 4 vCPUs (AMD EPYC).", "Our DFT code, r²SCAN DFPT Γ-point phonons, permittivity and Born charges with their ground state (10 atoms, 120 k-points, further k-points of its own for the field's response): 12 s on 16 vCPUs (AMD EPYC).", "pydefect, finite-size charge corrections, 18 runs: 2 to 4 s each on 4 vCPUs (AMD EPYC), summing to 49 s.", "Its runs, timed or not, include those on the perfect crystal, and the semilocal search for the defect's structures."]}}